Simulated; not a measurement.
{"formula": "Ni2NbIn", "space_group": "Fm-3m", "property": "optical response and colour of a metal", "method": {"name": "r²SCAN", "program": "dft", "known_error": "In our tests on 21 metals, its reflectance near 633 nm missed the measured one by 4 percentage points in the median, but by 19 to 28 in copper, TiN and AuAl₂, and in an earlier test by 38 in VN."}, "notes": ["The spectrum is that of independent particles, without local fields or spin–orbit coupling. The free electrons' damping isn't calculated, but taken as 0.1 eV. The transitions between bands are smeared by 0.1 eV, and their lifetimes, which would smooth peaks and dips, are left out.", "A reflectance is a flat surface's at normal incidence, and the colour is that of its mirror reflection in daylight. They and ε are means over polarisations. The film is free-standing and has that mean ε, and the sunlight is AM1.5G. The sphere is far smaller than the wavelength, and a value for a range is a mean over photon energy.", "The lowest plasmon is taken as the first energy at which ε₁ rises through zero with an ε₂ under 2, or under 5 if that zero is sharp. The strongest peak of energy loss can lie far higher. Over 8 eV ε₁ often grazes zero, so the plasmon can be many eV wide, and another zero could have counted. Its energy hasn't been tested against measurement."], "structure": {"cell": {"a": 6.139}, "sites": [["Ni", "8c", 0.25, 0.25, 0.25], ["Nb", "4a", 0, 0, 0], ["In", "4b", 0.5, 0.5, 0.5]], "relaxed_in": "r²SCAN", "starting_structure": "a calculated one from the Alexandria database"}, "values": {"unscreened_plasma_energy_of_free_electrons_eV": 3.79, "lowest_plasmon_eV": 14.25, "interband_onset_eV": null, "reflectance_percent": {"450 nm": 53, "550 nm": 49, "633 nm": 49, "650 nm": 49}, "permittivity_at_633_nm": {"ε1": 11, "ε2": 20}, "interband_ε2": {"0.5 eV": 33, "0.75 eV": 34, "1 eV": 28, "1.25 eV": 17, "1.5 eV": 12, "2 eV": 20, "3 eV": 34, "5 eV": 7.7}, "colour_CIELAB": {"L*": 75, "a*": 3, "b*": -4, "C*": 5}, "sunlight_absorbed_by_an_opaque_piece_percent": 48, "daylight_through_a_10_nm_film_percent": 22, "absorption_of_a_small_sphere_in_water_um2_per_um3": {"400 to 700 nm": 8.1, "700 to 1350 nm": 5.3}, "mean_interband_ε2_from_800_to_2500_nm": 25}, "ground_state": {"method": "r²SCAN", "program": "dft", "energy_above_hull_meV_per_atom": 51, "magnetic_order": "none"}, "notes_on_the_results": {"notes": ["The mean ε₁ first rises through zero at 0.81 eV, but with an ε₂ of 36 that is too damped to count as a plasmon. The lowest zero that is sharp, or has little loss, is the plasmon at 14.25 eV.", "Up to 8 eV, the mean ε₂ of the transitions between bands has local peaks of 35 at 0.6 eV, 35 at 3.0 eV, 8.0 at 6.0 eV and 7.7 at 7.7 eV. It is already over 1 at 0.3 eV, the lowest energy that is looked at, so no onset is given. A clear window, in which it stays under 1 just above the plasmon, is looked for only where the plasmon lies under 5 eV.", "Between 0.5 and 5 eV, a small sphere of it in water absorbs with its most prominent peak at 1.32 eV, where its cross-section for each volume is 7.9 μm² per μm³ and ε is 3.3 + 15i. By 5 eV that cross-section has risen further, to 69. The sphere's plasmon needs ε₁ near −3.5 and a small ε₂."]}, "run_times": {"this_property": ["r²SCAN single point with independent-particle optics (4 atoms, 1,024 k-points, 66 bands, k·p interpolation between the k-points): 27 s on 4 vCPUs (AMD EPYC)."]}}